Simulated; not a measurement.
{"formula": "Na2Mn2CrO6", "space_group": "C2", "property": "orbital make-up of the electronic states", "method": {"name": "r²SCAN+U (U = 1.7 eV on Mn and 1 eV on Cr), with Löwdin's projections of the states", "program": "our DFT code", "known_error": "In our tests on eleven compounds of Cr to Ni, VASP's U, which acts on other orbitals than our DFT code's, gave the d states 1 to 9 points more of the valence edge, in one made the lowest empty state another band's, and moved the d states' centre up by up to 0.4 eV and the anion's p down by up to 0.6 in the five where those were compared, while another choice of orbitals often changes a share by 10 to 60% of itself."}, "notes": ["Our DFT code projects the states on free atoms' orbitals, made orthogonal by Löwdin's method, and our own script averages over energy, so counts and shares are approximate.", "A shell's centre is the mean energy of the middle 80% of its filled states, over all its element's atoms, and its marks are the means around their 10% and 90% points. Its count includes its share of the bonds, so a formally empty shell has one too.", "What a shell has below the lowest energy that is counted, as in the 2s bands of N, O and F, is left out, so its count can be short.", "Energies are from the valence-band top, and states are counted down to −12 eV. A shell may have gaps between its marks, so its centre is a mean and needn't be a level. Weight in a distant band can pull a mark far out, and the centre too.", "The U lowers the filled states of the shell that it acts on and raises the empty ones, so these figures depend on its size.", "The shares of the highest filled and the lowest empty state are means over any states that are degenerate with them. Those within 0.3 eV can differ, since a flatter band nearby can outweigh that state.", "The rest of the states lies in shells that aren't named, such as most elements' outer s, or in no orbital, as between the atoms. Most metals' empty p shells aren't projected on, so their neighbours' counts and shares take in part of that weight.", "The remaining notes are on the crystal's structure and ground state.", "In our tests on oxides, the gap in r²SCAN with a U missed measured ones by 0.5 eV on average, and was about as often too wide as too narrow.", "r²SCAN+U can choose the wrong magnetic order, or give one to a crystal that really has none.", "With a U, an order of the d orbitals can distort a crystal far more than it really does."], "caution": "The crystal's structure or ground state is in some doubt; see the notes after the results.", "values": {"filled_shells": {"Mn 3d": {"electrons_per_atom": 4.9, "centre_eV": -4.34, "lower_mark_eV": -6.5, "upper_mark_eV": -1.7}, "Cr 3d": {"electrons_per_atom": 4.1, "centre_eV": -2.5, "lower_mark_eV": -5.6, "upper_mark_eV": -0.7}, "O 2p": {"electrons_per_atom": 5.1, "centre_eV": -3.73, "lower_mark_eV": -5.8, "upper_mark_eV": -1.8}}, "shares_within_0.3_eV_of_the_valence_band_top_percent": {"O 2p": 52, "Mn 3d": 43, "Cr 3d": 2, "the rest": 4}, "shares_within_0.3_eV_of_the_conduction_band_bottom_percent": {"Mn 3d": 52, "O 2p": 38, "Cr 3d": 3, "the rest": 6}, "shares_of_the_highest_filled_state_percent": {"O 2p": 53, "Mn 3d": 43, "Cr 3d": 1, "the rest": 3}, "shares_of_the_lowest_empty_state_percent": {"Mn 3d": 50, "O 2p": 37, "Cr 3d": 4, "the rest": 9}, "other_spins_edge_below_the_valence_band_top_eV": 0.44, "other_spins_edge_above_the_conduction_band_bottom_eV": 0.17, "top_and_bottom_have_opposite_spins": true}, "structure": {"cell": {"a": 5.18, "b": 8.678, "c": 5.741, "beta": 108.85}, "sites": [["Na", "2a", 0, 0, 0], ["Na", "2a", 0, 0.3377, 0], ["Mn", "2b", 0, 0.5002, 0.5], ["Mn", "2b", 0, 0.8314, 0.5], ["Cr", "2b", 0, 0.1698, 0.5], ["O", "4c", 0.206, 0.3436, 0.6983], ["O", "4c", 0.2299, 0.6655, 0.6845], ["O", "4c", 0.2355, 0.9974, 0.6819]], "relaxed_in": "r²SCAN+U (U = 1.7 eV on Mn and 1 eV on Cr)", "starting_structure": "a calculated one from the Alexandria database"}, "ground_state": {"method": "r²SCAN+U", "program": "our DFT code", "energy_above_hull_meV_per_atom": 17, "magnetic_order": "ferrimagnetic"}, "notes_on_the_results": {"notes": ["The remaining notes are on the crystal's structure and ground state.", "The crystal's relaxation began in space group C2/m with 11 atoms in the primitive cell, and didn't keep that symmetry.", "Against the structure on which the magnetic orders were first compared, the lowest one's relaxation shifts atoms by up to 0.11 Å.", "The electrons with a U may settle in several states, and this is the lowest that a search found in this cell."]}, "run_times": {"this_property": ["Our DFT code, r²SCAN+U single point with density of states (11 atoms, 180 k-points, 1,690-point k-mesh for the density of states, spin-polarised): 65 s on 16 vCPUs (Intel Xeon)."]}}